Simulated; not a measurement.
{"formula": "PbInIO6", "space_group": "P312", "property": "electric field gradients and quadrupole couplings", "method": {"name": "r²SCAN", "program": "dft", "known_error": "In our tests on 74 crystals, 83 quadrupole couplings of various elements lay typically 10% from the measured ones, and within 25% four times in five, though small ones can be far off."}, "notes": ["The gradients are for atoms at rest. Vzz is the tensor's principal value of largest size. A coupling is the size of eQVzz/h, for the isotope's tabulated quadrupole moment Q (Stone, IAEA, INDC(NDS)-0833, 2021).", "Spin–orbit coupling is left out, which can move the gradients at and beside Pb, In and I. In our tests it moved some heavy elements' by next to nothing, and Bi's in Bi₂Se₃ by over half.", "We haven't compared a gradient at Pb with measurement, so the known error doesn't cover it.", "The remaining notes are on the crystal's structure and ground state.", "The gap of an oxide of Zn, Cd, In or tetravalent Sn in r²SCAN is often half the real one.", "With spin–orbit coupling a gap in r²SCAN is usually too narrow, so it needn't be nearer the real one than the gap without."], "values": {"sites": {"Pb": {"Vzz_1e21_V_per_m2": -7.42, "asymmetry": 0.0}, "In": {"Vzz_1e21_V_per_m2": 8.19, "asymmetry": 0.0, "isotope": "115In", "quadrupole_coupling_size_MHz": 153, "highest_NQR_line_MHz": 25.5}, "I": {"Vzz_1e21_V_per_m2": 2.27, "asymmetry": 0.0, "Vzz_axis": "along c", "isotope": "127I", "quadrupole_coupling_size_MHz": 37.7, "highest_NQR_line_MHz": 11.3}, "O": {"Vzz_1e21_V_per_m2": 14.1, "asymmetry": 0.49, "isotope": "17O", "quadrupole_coupling_size_MHz": 8.74, "highest_NQR_line_MHz": 2.51}}}, "structure": {"cell": {"a": 5.431, "c": 5.272}, "sites": [["Pb", "1a", 0, 0, 0], ["In", "1d", "1/3", "2/3", 0.5], ["I", "1f", "2/3", "1/3", 0.5], ["O", "6l", 0.3918, 0.0369, 0.7055]], "relaxed_in": "r²SCAN", "starting_structure": "a calculated one from the Alexandria database"}, "ground_state": {"method": "r²SCAN", "program": "dft", "energy_above_hull_meV_per_atom": 0, "magnetic_order": "none"}, "notes_on_the_results": {"notes": ["By Löwdin's projections, I's p orbital along the axis of Vzz holds 0.83 electrons, and the two across it 0.84 each on average. These counts move charge from anions to cations, so they compare only between sites with like neighbours, and to about 0.03 electron. In our tests an imbalance of under 0.2 electron followed the gradient poorly."]}, "run_times": {"this_property": ["r²SCAN single point with electric field gradients (9 atoms, 7×7×7 k-mesh): 16 s on 4 vCPUs (Intel Xeon).", "r²SCAN single point (9 atoms, 7×7×7 k-mesh): 17 s on 4 vCPUs (Intel Xeon).", "Together these used 2.2 vCPU-minutes."]}}